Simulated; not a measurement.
{"formula": "Y2O2(SeO4)", "space_group": "I4_1/acd", "property": "spin–orbit splittings at the band edges", "method": {"name": "r²SCAN with spin–orbit coupling", "program": "dft", "known_error": "In our tests on 11 semiconductors with no atom heavier than tellurium, r²SCAN's split-off energies were typically 5% under the measured ones (in Carrier and Wei, arXiv:cond-mat/0403409), while its gaps are usually too narrow, and its spin splittings have had only one test against measurement (Sakano et al., arXiv:1205.3005)."}, "notes": ["The bands, and so the gap, were made self-consistent with spin–orbit coupling, with no atom moved.", "The crystal has an inversion, which with time reversal keeps every level twofold, so no band's spins are split.", "Coordinates of k are in the reciprocal axes of the conventional cell.", "The remaining notes are on the crystal's structure and ground state.", "The gap in r²SCAN is typically 20 to 30% too narrow, by our tests."], "values": {"r²SCAN_gap_without_the_coupling_eV": 3.58, "r²SCAN_gap_with_the_coupling_eV": 3.58, "valence_top_at": "near k = (0.46, 0, 0.04)", "conduction_bottom_at": "Γ", "valence_spin_splitting_meV": 0, "valence_spin_splitting_coefficient_α_eV_Å": 0, "conduction_spin_splitting_meV": 0, "conduction_spin_splitting_coefficient_α_eV_Å": 0}, "structure": {"origin_choice": 2, "cell": {"a": 5.54, "c": 29.59}, "sites": [["Y", "16d", 0, 0.25, 0.0375], ["Se", "8a", 0, 0.25, 0.375], ["O", "16e", 0.2403, 0, 0.25], ["O", "32g", 0.1598, 0.0877, 0.8387]], "relaxed_in": "r²SCAN", "starting_structure": "a guess, made by putting other elements into another crystal's structure, and relaxing or resizing it with learned potentials"}, "ground_state": {"method": "r²SCAN", "program": "dft", "energy_above_hull_meV_per_atom": 0, "magnetic_order": "none"}, "notes_on_the_results": {"notes": ["Without the coupling, neither edge is a threefold level that lies clear of the other bands, so no split-off energy is given."]}, "run_times": {"this_property": ["r²SCAN+SOC single point with band energies (36 atoms, 25 k-points, with a search for the band edges over many further k-points): 26 s on 16 vCPUs (AMD EPYC)."]}}